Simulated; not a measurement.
{"material": "amorphous SiO₂/largely crystalline HfO₂ with an oxide layer of 75% Yb and 25% Ti", "family": "dipole layers between amorphous silica and largely crystalline hafnia", "design": {"dopant": "Ti", "codopant": "Yb", "share": 75}, "added_cations_1e14_per_cm2": {"Ti": 1.81, "Yb": 5.44}, "method": "Learned potentials made this structure. NEP89 quenched the two films, and PET-MAD relaxed them, and then, with every mass set to 25 u, melted the middle of the stack at 5000 K, held it at 3200 K for 4.5 ps, cooled it to 1400 K in 9 ps and then to 100 K, and relaxed it. r²SCAN in VASP at 420 eV (PAW, Γ point, dipole correction) then relaxed it for up to 12 steps, towards 0.12 eV/Å. Atoms tagged 0 stayed where the potentials put them, and those tagged 2 moved as one body. A threshold shift is the vacuum step of a blank, which is the same stack with a layer of HfO₂, less this stack's. The learned potential is poor for open 4f shells, so it melted Lu in place of Yb, and only the DFT relaxation tells the two apart. There Yb is trivalent, with its 4f electrons held in the core, so their levels are left out of the gap. Our DFT code has no PAW file of Eu, Gd or Yb with 4f in the core, so VASP calculated these cells. The undoped ones are our DFT code's.", "check_against_measurements": "This method missed its check: for six elements, differences between mean shifts were 0.32 V off, where 0.25 was allowed and predicting no change gives 0.44. That supports a large change's direction, and not its size. The other quantities are unchecked. Measured with Ti alone, in other stacks: about +0.25 V for 1 nm of its oxide (Maeng et al., Applied Physics Letters 96, 082905, 2010). No measured shift was compared for Yb.", "limits": "There is no silicon channel, gate metal or fixed charge, and the layer was put at the interface by hand. The potentials have no explicit long-range electrostatics. PET-MAD's energies favour large dipoles more than r²SCAN's do, so it probably exaggerates differences between layers. The slab's free faces can set its gap. The melt's height is fixed by an assumed volume for each oxide, which the added thickness mostly repeats.", "note": "This is one small glass. Its step scatters from glass to glass by 0.6 to 1.2 V, depending on the layer, so only the mean of many is a prediction. A state's shares are of its weight inside VASP's PAW spheres, and another division would give other shares.", "zero_of_the_shifts": "The blank only adds HfO₂ to HfO₂, which should shift nothing, yet its vacuum step lies 0.26 ± 0.05 V from that of the stack with no layer, for an unknown cause. So the zero of these shifts is unsure by about that much, and those from the blank were mostly more negative than the measured ones. This layer's mean shift is negative from the blank and positive from the stack with no layer, so the calculation doesn't show which way it moves a threshold.", "threshold_shift_of_all_cells_V": {"mean": -0.137, "standard_error": 0.068, "cells": 126, "mean_from_the_stack_with_no_layer": 0.123}, "r2SCAN": {"vacuum_step_hafnia_less_silica_eV": -1.623, "slab_gap_eV": 3.476, "highest_filled_state_shares": {"O": 0.92, "Si": 0.0, "Hf": 0.02, "Ti": 0.01, "Yb": 0.05}, "lowest_empty_state_shares": {"O": 0.09, "Si": 0.01, "Hf": 0.03, "Ti": 0.84, "Yb": 0.03}, "threshold_shift_V": 0.005, "largest_force_left_eV_per_angstrom": 0.219, "dopants": {"Ti": {"effective_coordination_number": 3.98, "oxygen_bond_angstrom": 1.841, "share_of_its_oxygens_on_Si": 0.38, "share_of_its_oxygens_on_Hf": 0.25}, "Yb": {"effective_coordination_number": 5.11, "oxygen_bond_angstrom": 2.203, "share_of_its_oxygens_on_Si": 0.48, "share_of_its_oxygens_on_Hf": 0.48}}, "Si_O_Si_bridges": 39, "oxygens_on_one_Si": 18, "O_O_bonds": 0}, "structure_from_the_learned_potentials": {"cell_angstrom": [10.5, 10.5, 29.0], "elements": "O O O O Si O Si O O O O O Si O O Si Si Si O Si Si O O O Si O Si O O Si O O O Si O O O O O Si Si O O Si O O O O O Si Si O O O O O O Si Si O Si O O O Si Si O O Si O O Si O O Hf Hf O O O O O O O O O Hf Hf O Hf O Hf Hf Hf Hf O O Hf O Hf O O O O O O O O Hf Hf O Hf Hf Hf O O O Hf O O O O O O Hf O Hf O O O O O O Hf Hf O O O Hf O O O O Hf Hf Ti Yb Yb Yb O Yb O O O O Yb Ti O O O O O O O Yb O", "tags": "101100001101111010111001000011101101111100010001011101000000111001010010112112121122211212111222212212111212222211222221211211111212212111122212111111111111111111111", "positions_angstrom": [[8.092, 1.169, 16.693], [8.443, 6.073, 7.816], [4.304, 8.622, 9.627], [4.717, 0.767, 9.787], [9.724, 2.888, 8.297], [2.887, 0.908, 8.001], [4.263, 3.494, 6.969], [10.034, 6.24, 5.806], [0.878, 8.994, 10.102], [3.852, 9.924, 15.111], [4.219, 4.968, 6.302], [9.182, 6.291, 10.477], [3.543, 1.771, 9.243], [2.327, 1.725, 13.329], [9.638, 5.408, 13.028], [7.697, 0.242, 5.827], [2.535, 4.136, 16.276], [8.454, 5.959, 6.182], [0.044, 1.05, 11.954], [10.166, 3.916, 12.557], [1.685, 8.127, 11.219], [3.634, 6.554, 8.164], [2.22, 6.694, 6.0], [0.603, 7.222, 12.084], [1.938, 1.7, 6.915], [7.77, 4.581, 5.592], [6.352, 8.117, 6.086], [4.83, 7.526, 5.942], [7.265, 4.666, 9.607], [7.213, 1.232, 15.328], [2.234, 5.414, 19.927], [3.028, 2.708, 6.213], [8.925, 8.862, 9.022], [8.712, 5.35, 9.247], [8.655, 2.882, 7.11], [9.363, 1.811, 9.517], [4.85, 3.752, 18.27], [3.489, 5.468, 16.505], [1.064, 4.184, 11.852], [9.244, 1.615, 11.134], [7.491, 9.409, 8.47], [9.236, 10.458, 5.383], [0.541, 7.594, 7.901], [0.7, 1.48, 13.428], [6.641, 9.567, 5.354], [3.904, 3.24, 8.562], [10.012, 4.357, 8.932], [2.619, 6.917, 10.588], [6.643, 8.289, 7.669], [3.961, 7.036, 9.66], [6.069, 4.886, 10.76], [2.603, 8.981, 12.187], [7.672, 0.173, 7.461], [6.806, 4.943, 12.17], [0.144, 10.117, 7.668], [0.609, 8.67, 5.499], [5.844, 3.1, 6.798], [0.024, 8.908, 8.749], [0.727, 7.261, 6.3], [7.322, 1.73, 5.274], [9.493, 6.723, 12.021], [4.88, 1.913, 12.99], [5.146, 6.156, 10.309], [1.306, 0.767, 5.743], [0.179, 10.134, 6.038], [5.148, 9.812, 10.327], [0.671, 2.4, 7.716], [5.171, 3.498, 10.93], [3.73, 6.478, 6.567], [7.495, 7.1, 5.54], [7.891, 0.904, 11.67], [7.357, 3.101, 6.181], [7.479, 5.792, 19.45], [5.646, 1.568, 15.654], [7.39, 7.264, 23.297], [0.944, 3.78, 19.594], [2.746, 7.368, 18.288], [8.538, 2.014, 23.725], [3.112, 2.633, 16.038], [8.864, 3.766, 21.912], [2.796, 7.236, 14.35], [4.934, 9.013, 20.07], [3.288, 5.511, 23.723], [0.891, 3.762, 21.719], [0.852, 9.014, 23.678], [6.242, 0.191, 19.624], [6.405, 3.845, 19.523], [8.54, 9.012, 23.725], [3.97, 1.387, 14.689], [6.139, 3.766, 21.713], [0.987, 0.389, 19.559], [4.052, 8.598, 13.623], [1.011, 7.103, 19.556], [7.391, 3.764, 23.299], [3.294, 9.018, 23.722], [6.098, 9.016, 23.666], [4.73, 9.016, 22.192], [10.168, 2.018, 20.038], [9.982, 9.015, 22.203], [3.293, 2.015, 23.721], [5.629, 7.847, 17.607], [3.61, 3.764, 21.904], [8.071, 6.365, 16.583], [1.591, 9.043, 16.475], [9.282, 8.872, 16.055], [3.614, 7.265, 21.912], [5.048, 5.658, 20.003], [4.73, 2.016, 22.192], [7.394, 0.263, 23.299], [0.849, 2.016, 23.68], [9.981, 2.015, 22.204], [2.143, 3.763, 23.302], [3.724, 1.969, 18.472], [0.202, 6.576, 17.795], [8.863, 7.268, 21.907], [6.093, 5.515, 23.669], [2.143, 7.264, 23.303], [6.14, 7.263, 21.711], [0.892, 7.267, 21.718], [7.68, 3.761, 17.969], [3.613, 0.267, 21.905], [2.204, 2.165, 19.805], [5.07, 0.432, 18.009], [2.148, 0.264, 23.304], [7.434, 1.881, 19.602], [6.344, 7.544, 19.503], [7.694, 2.354, 14.307], [10.402, 0.596, 17.848], [2.614, 0.158, 18.436], [0.846, 5.519, 23.671], [5.905, 8.065, 14.114], [8.536, 5.517, 23.722], [4.727, 5.514, 22.194], [3.674, 5.482, 18.56], [6.097, 2.017, 23.666], [0.326, 8.986, 19.924], [10.177, 5.518, 20.058], [8.904, 5.456, 18.027], [4.929, 1.981, 20.092], [8.866, 0.264, 21.913], [0.892, 0.264, 21.723], [6.141, 0.264, 21.712], [8.901, 2.101, 18.217], [9.977, 5.518, 22.198], [3.608, 2.925, 11.983], [3.802, 9.211, 17.448], [1.906, 5.557, 13.238], [6.85, 2.84, 12.528], [10.461, 2.898, 13.793], [7.263, 9.474, 12.718], [9.003, 3.191, 11.653], [6.706, 9.663, 9.859], [10.158, 3.714, 18.013], [7.281, 10.219, 14.688], [1.701, 6.95, 16.258], [0.055, 10.017, 16.212], [3.552, 4.392, 12.95], [2.692, 2.176, 10.538], [5.22, 9.568, 11.942], [2.27, 3.886, 17.919], [0.378, 0.442, 14.622], [7.49, 9.147, 19.396], [8.572, 7.891, 12.539], [7.202, 8.114, 15.896], [1.435, 4.819, 15.305]]}, "structure_after_r2SCAN": {"cell_angstrom": [10.5, 10.5, 29.0], "elements": "O O O O Si O Si O O O O O Si O O Si Si Si O Si Si O O O Si O Si O O Si O O O Si O O O O O Si Si O O Si O O O O O Si Si O O O O O O Si Si O Si O O O Si Si O O Si O O Si O O Hf Hf O O O O O O O O O Hf Hf O Hf O Hf Hf Hf Hf O O Hf O Hf O O O O O O O O Hf Hf O Hf Hf Hf O O O Hf O O O O O O Hf O Hf O O O O O O Hf Hf O O O Hf O O O O Hf Hf Ti Yb Yb Yb O Yb O O O O Yb Ti O O O O O O O Yb O", "tags": "101100001101111010111001000011101101111100010001011101000000111001010010112112121122211212111222212212111212222211222221211211111212212111122212111111111111111111111", "positions_angstrom": [[7.921, 1.504, 16.796], [8.443, 6.073, 7.816], [4.316, 8.718, 9.516], [4.764, 0.853, 9.724], [9.724, 2.888, 8.297], [2.887, 0.908, 8.001], [4.263, 3.494, 6.969], [10.034, 6.24, 5.806], [0.918, 9.094, 10.052], [3.986, 10.366, 15.054], [4.219, 4.968, 6.302], [9.316, 6.446, 10.413], [3.533, 1.788, 9.219], [2.452, 1.855, 13.258], [9.562, 5.656, 12.964], [7.697, 0.242, 5.827], [2.651, 4.653, 16.043], [8.454, 5.959, 6.182], [0.138, 1.288, 11.874], [10.253, 4.25, 12.478], [1.73, 8.365, 11.24], [3.634, 6.554, 8.164], [2.22, 6.694, 6.0], [0.647, 7.478, 12.109], [1.938, 1.7, 6.915], [7.77, 4.581, 5.592], [6.352, 8.117, 6.086], [4.83, 7.526, 5.942], [7.345, 4.8, 9.679], [7.286, 1.642, 15.305], [2.262, 6.032, 19.666], [3.028, 2.708, 6.213], [8.924, 8.859, 9.014], [8.794, 5.43, 9.258], [8.655, 2.882, 7.11], [9.335, 1.862, 9.519], [4.885, 4.365, 18.036], [3.579, 6.006, 16.258], [1.068, 4.644, 11.676], [9.291, 1.826, 11.137], [7.491, 9.409, 8.47], [9.236, 10.458, 5.383], [0.541, 7.594, 7.901], [0.818, 1.753, 13.31], [6.641, 9.567, 5.354], [3.904, 3.24, 8.562], [10.012, 4.357, 8.932], [2.716, 7.098, 10.709], [6.643, 8.289, 7.669], [3.98, 7.132, 9.63], [6.133, 5.05, 10.764], [2.62, 9.351, 12.094], [7.672, 0.173, 7.461], [6.776, 5.144, 12.212], [0.144, 10.117, 7.668], [0.609, 8.67, 5.499], [5.844, 3.1, 6.798], [0.024, 8.908, 8.749], [0.727, 7.261, 6.3], [7.322, 1.73, 5.274], [9.542, 6.96, 11.961], [5.055, 1.933, 12.861], [5.183, 6.292, 10.294], [1.306, 0.767, 5.743], [0.179, 10.134, 6.038], [5.162, 9.892, 10.242], [0.671, 2.4, 7.716], [5.269, 3.639, 10.854], [3.73, 6.478, 6.567], [7.495, 7.1, 5.54], [7.937, 1.161, 11.722], [7.357, 3.101, 6.181], [7.51, 6.393, 19.184], [5.748, 2.195, 15.451], [7.446, 7.913, 22.999], [0.995, 4.405, 19.313], [2.78, 7.93, 18.038], [8.594, 2.663, 23.426], [3.221, 3.124, 15.922], [8.92, 4.414, 21.614], [2.933, 7.584, 14.1], [4.981, 9.659, 19.777], [3.344, 6.159, 23.424], [0.946, 4.41, 21.421], [0.907, 9.662, 23.379], [6.32, 0.824, 19.314], [6.444, 4.445, 19.262], [8.595, 9.661, 23.427], [4.063, 1.805, 14.607], [6.195, 4.415, 21.414], [1.034, 1.022, 19.29], [4.11, 9.036, 13.531], [1.047, 7.709, 19.254], [7.446, 4.413, 23.0], [3.35, 9.666, 23.423], [6.154, 9.664, 23.368], [4.786, 9.665, 21.893], [10.21, 2.648, 19.768], [10.038, 9.663, 21.904], [3.349, 2.663, 23.422], [5.634, 8.377, 17.41], [3.665, 4.413, 21.606], [8.093, 6.876, 16.356], [1.672, 9.499, 16.279], [9.295, 9.347, 15.99], [3.67, 7.914, 21.614], [5.083, 6.294, 19.749], [4.785, 2.665, 21.893], [7.449, 0.912, 23.0], [0.905, 2.664, 23.381], [10.037, 2.664, 21.906], [2.199, 4.412, 23.003], [3.765, 2.572, 18.224], [0.261, 7.113, 17.512], [8.918, 7.916, 21.608], [6.149, 6.164, 23.371], [2.199, 7.913, 23.004], [6.196, 7.912, 21.412], [0.948, 7.916, 21.42], [7.728, 4.33, 17.732], [3.669, 0.916, 21.606], [2.242, 2.794, 19.528], [5.087, 1.045, 17.758], [2.204, 0.913, 23.005], [7.495, 2.519, 19.42], [6.392, 8.145, 19.277], [8.004, 2.723, 14.367], [10.453, 1.224, 17.6], [2.644, 0.772, 18.187], [0.902, 6.167, 23.372], [5.947, 8.47, 14.018], [8.592, 6.166, 23.423], [4.783, 6.163, 21.895], [3.72, 6.092, 18.316], [6.153, 2.666, 23.367], [0.392, 9.607, 19.62], [10.208, 6.149, 19.776], [8.953, 6.013, 17.788], [4.992, 2.608, 19.815], [8.922, 0.913, 21.614], [0.948, 0.912, 21.424], [6.197, 0.912, 21.414], [8.939, 2.69, 18.016], [10.033, 6.166, 21.899], [3.825, 2.946, 11.855], [3.837, 9.765, 17.311], [2.257, 5.815, 12.939], [6.997, 3.081, 12.633], [10.701, 3.224, 13.655], [7.282, 9.744, 12.642], [9.092, 3.415, 11.629], [6.737, 9.726, 9.859], [10.203, 4.295, 17.754], [7.264, 10.652, 14.609], [1.74, 7.43, 15.951], [0.111, 10.457, 16.116], [3.664, 4.315, 12.996], [2.723, 2.197, 10.54], [5.227, 9.71, 11.848], [2.311, 4.515, 17.672], [0.363, 0.77, 14.493], [7.523, 9.745, 19.119], [8.607, 8.169, 12.373], [7.202, 8.636, 15.796], [1.581, 5.266, 15.005]]}, "run_times": ["melt and quench of 2 cells with the learned potential PET-MAD, 64 runs (165 atoms): 2,220 to 6,643 s each on 4 vCPUs (AMD EPYC, Intel Xeon).", "r²SCAN relaxation in VASP, 127 runs (165 atoms): 1,233 to 15,288 s each on 16 vCPUs (AMD EPYC, Intel Xeon).", "HSE06 single point in VASP, 4 runs (165 atoms): 1,239 to 1,842 s each on 16 vCPUs (AMD EPYC, Intel Xeon)."]}